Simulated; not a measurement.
{"material": "amorphous SiO₂/largely crystalline HfO₂ with an oxide layer of 75% In and 25% Ta", "family": "dipole layers between amorphous silica and largely crystalline hafnia", "design": {"dopant": "Ta", "codopant": "In", "share": 75}, "added_cations_1e14_per_cm2": {"In": 5.44, "Ta": 1.81}, "method": "Learned potentials made this structure. NEP89 quenched the two films, and PET-MAD relaxed them, and then, with every mass set to 25 u, melted the middle of the stack at 5000 K, held it at 3200 K for 4.5 ps, cooled it to 1400 K in 9 ps and then to 100 K, and relaxed it. r²SCAN at 500 eV (PAW, Γ point, dipole correction) then relaxed it for up to 12 steps, towards 0.12 eV/Å. Atoms tagged 0 stayed where the potentials put them, and those tagged 2 moved as one body. The undoped stacks' and crystalline oxides' values were calculated beforehand in the DFT code, with the same PAW files. A threshold shift is the vacuum step of a blank, which is the same stack with a layer of HfO₂, less this stack's.", "check_against_measurements": "This method missed its check: for six elements, differences between mean shifts were 0.32 V off, where 0.25 was allowed and predicting no change gives 0.44. That supports a large change's direction, and not its size. The other quantities are unchecked. No measured shift was compared for In.", "limits": "There is no silicon channel, gate metal or fixed charge, and the layer was put at the interface by hand. The potentials have no explicit long-range electrostatics. PET-MAD's energies favour large dipoles more than r²SCAN's do, so it probably exaggerates differences between layers. The slab's free faces can set its gap. The melt's height is fixed by an assumed volume for each oxide, which the added thickness mostly repeats.", "note": "This is one small glass. Its step scatters from glass to glass by 0.6 to 1.2 V, depending on the layer, so only the mean of many is a prediction. A state's shares are as the DFT code divides it among the atoms, and another division would give other shares.", "zero_of_the_shifts": "The blank only adds HfO₂ to HfO₂, which should shift nothing, yet its vacuum step lies 0.26 ± 0.05 V from that of the stack with no layer, for an unknown cause. So the zero of these shifts is unsure by about that much, and those from the blank were mostly more negative than the measured ones. This layer's mean shift is negative from the blank and positive from the stack with no layer, so the calculation doesn't show which way it moves a threshold.", "threshold_shift_of_all_cells_V": {"mean": -0.159, "standard_error": 0.066, "cells": 127, "mean_from_the_stack_with_no_layer": 0.106}, "r2SCAN": {"vacuum_step_hafnia_less_silica_eV": -1.826, "slab_gap_eV": 3.576, "highest_filled_state_shares": {"Si": 0.03, "O": 0.96, "Hf": 0.01, "In": 0.0, "Ta": 0.0}, "lowest_empty_state_shares": {"Si": 0.02, "O": 0.57, "Hf": 0.09, "In": 0.3, "Ta": 0.02}, "threshold_shift_V": 0.2, "largest_force_left_eV_per_angstrom": 1.172, "dopants": {"In": {"effective_coordination_number": 4.47, "oxygen_bond_angstrom": 2.104, "share_of_its_oxygens_on_Si": 0.38, "share_of_its_oxygens_on_Hf": 0.67}, "Ta": {"effective_coordination_number": 4.19, "oxygen_bond_angstrom": 1.898, "share_of_its_oxygens_on_Si": 0.0, "share_of_its_oxygens_on_Hf": 0.78}}, "Si_O_Si_bridges": 42, "oxygens_on_one_Si": 12, "O_O_bonds": 0}, "structure_from_the_learned_potentials": {"cell_angstrom": [10.5, 10.5, 29.0], "elements": "Si Si O O Si O O Si O Si Si Si O O O O Si Si O O O O Si O O O O O Si O Si O O O O O Si O Si O Si O O O O O O O O O Si O Si Si Si Si O Si O O O O O Si Si O O O O O O Si O O O O O O Hf O O O O O Hf O O Hf O Hf O O Hf O O O Hf Hf O Hf Hf O O Hf O O O O Hf Hf O Hf Hf Hf O O O O Hf O O O O O O O Hf O Hf Hf O O Hf O O O O Hf Hf Hf O Hf O O O O O O O O O O In O In O O O Ta Ta In O O In In In", "tags": "1001111011100101110100101010010110101001110001111110100011100001001110101122122121122222211111211212222112122221212111122211111121222121212111221111111111111111111111", "positions_angstrom": [[7.639, 7.055, 13.816], [10.06, 7.42, 6.339], [2.42, 7.739, 7.478], [3.685, 8.088, 9.797], [2.666, 0.61, 14.926], [0.563, 3.428, 9.516], [6.06, 5.606, 10.152], [6.4, 3.985, 6.886], [5.64, 0.083, 10.726], [2.487, 1.762, 12.075], [8.132, 2.379, 11.427], [7.18, 6.887, 6.033], [9.618, 8.591, 7.391], [4.029, 1.909, 12.403], [2.889, 2.609, 8.402], [0.776, 9.455, 9.86], [0.364, 3.599, 11.117], [7.393, 4.859, 9.606], [6.654, 5.325, 5.943], [8.624, 5.862, 9.861], [2.307, 5.9, 5.682], [6.117, 7.909, 5.302], [4.899, 5.005, 11.156], [0.992, 3.598, 6.876], [4.059, 4.105, 10.084], [8.722, 7.001, 5.474], [10.031, 7.651, 11.077], [6.251, 1.048, 8.45], [8.091, 9.01, 7.756], [5.434, 4.169, 12.421], [3.432, 8.661, 8.328], [2.175, 0.915, 10.712], [1.874, 1.159, 13.547], [0.709, 1.144, 8.323], [7.559, 3.598, 10.597], [4.889, 4.062, 7.455], [9.336, 6.242, 11.262], [2.571, 5.163, 8.156], [4.986, 8.916, 5.928], [2.002, 8.116, 11.825], [1.629, 0.2, 9.32], [0.051, 9.861, 12.407], [0.806, 8.001, 5.435], [0.138, 6.085, 7.1], [6.625, 2.439, 6.305], [7.326, 2.006, 12.77], [8.09, 1.068, 10.476], [7.224, 9.139, 12.154], [9.71, 2.615, 11.755], [8.284, 6.387, 12.491], [3.507, 7.759, 11.358], [2.778, 10.134, 8.321], [0.598, 8.806, 11.338], [1.266, 2.675, 8.211], [3.678, 4.028, 8.522], [6.469, 0.862, 6.825], [3.934, 6.236, 11.641], [5.751, 9.8, 12.141], [6.828, 5.674, 17.589], [7.447, 4.266, 8.085], [7.717, 10.283, 6.769], [4.834, 8.659, 7.534], [3.55, 8.438, 5.241], [6.898, 0.274, 9.718], [1.484, 5.181, 6.93], [7.299, 7.582, 7.519], [1.697, 3.176, 11.938], [7.676, 9.436, 9.245], [3.87, 1.682, 15.235], [5.354, 0.035, 5.9], [4.488, 8.752, 12.214], [2.321, 7.546, 5.863], [10.391, 9.66, 17.877], [10.339, 3.999, 20.049], [3.706, 4.23, 23.708], [6.151, 7.725, 23.756], [9.34, 0.603, 14.928], [6.471, 5.973, 21.944], [7.588, 0.725, 22.224], [6.71, 2.031, 15.356], [3.75, 5.97, 21.747], [5.489, 9.614, 18.671], [5.173, 2.241, 18.505], [9.005, 9.472, 21.747], [7.588, 4.224, 22.23], [8.959, 7.725, 23.704], [3.705, 0.726, 23.699], [2.339, 7.722, 22.225], [6.146, 0.72, 23.748], [3.44, 3.416, 16.36], [7.691, 2.622, 17.907], [2.482, 2.415, 17.959], [9.511, 9.302, 19.753], [5.06, 7.297, 19.282], [8.952, 0.727, 23.7], [2.677, 7.646, 20.183], [1.165, 0.771, 18.185], [10.253, 5.973, 23.333], [7.903, 10.492, 17.006], [2.34, 4.224, 22.23], [5.004, 9.471, 23.327], [6.47, 2.475, 21.941], [1.225, 9.474, 21.946], [5.467, 2.544, 13.65], [3.529, 7.002, 15.619], [6.15, 4.22, 23.759], [6.009, 7.234, 13.831], [8.998, 2.478, 21.747], [5.002, 5.971, 23.335], [2.336, 0.725, 22.228], [3.749, 2.481, 21.749], [0.512, 5.758, 19.504], [7.591, 7.722, 22.229], [6.294, 4.042, 18.68], [1.22, 5.972, 21.938], [2.348, 4.394, 20.046], [1.461, 0.838, 16.008], [7.77, 8.266, 19.818], [9.248, 2.489, 19.585], [8.957, 4.23, 23.705], [3.752, 9.47, 21.743], [1.219, 2.473, 21.938], [2.64, 9.327, 17.879], [1.862, 3.895, 15.414], [4.958, 4.055, 15.127], [10.238, 5.396, 17.804], [3.571, 2.69, 19.642], [7.936, 0.747, 20.068], [10.252, 9.472, 23.334], [9.381, 9.114, 16.208], [0.901, 7.721, 23.755], [0.895, 0.725, 23.757], [5.001, 2.473, 23.334], [4.932, 4.286, 20.117], [0.9, 4.221, 23.755], [7.666, 3.958, 20.068], [3.708, 7.724, 23.698], [3.72, 5.886, 19.519], [10.25, 2.474, 23.332], [6.664, 7.829, 18.191], [0.064, 0.769, 19.888], [3.767, 9.24, 19.607], [6.475, 9.472, 21.936], [8.998, 5.975, 21.747], [2.881, 0.668, 19.919], [8.506, 7.681, 17.16], [3.062, 9.56, 15.057], [5.588, 0.062, 13.589], [10.109, 1.944, 17.618], [8.499, 8.356, 14.404], [10.455, 7.636, 19.922], [10.461, 5.101, 11.546], [8.802, 5.579, 16.544], [2.152, 6.476, 18.053], [4.947, 8.852, 14.699], [5.803, 8.042, 16.394], [0.62, 8.002, 15.872], [9.194, 3.403, 15.478], [8.295, 1.832, 16.171], [2.254, 7.8, 16.706], [0.483, 2.478, 15.07], [4.251, 4.746, 17.739], [7.67, 5.832, 14.93], [8.692, 10.167, 13.096], [6.607, 0.752, 18.53], [5.508, 5.988, 15.633]]}, "structure_after_r2SCAN": {"cell_angstrom": [10.5, 10.5, 29.0], "elements": "Si Si O O Si O O Si O Si Si Si O O O O Si Si O O O O Si O O O O O Si O Si O O O O O Si O Si O Si O O O O O O O O O Si O Si Si Si Si O Si O O O O O Si Si O O O O O O Si O O O O O O Hf O O O O O Hf O O Hf O Hf O O Hf O O O Hf Hf O Hf Hf O O Hf O O O O Hf Hf O Hf Hf Hf O O O O Hf O O O O O O O Hf O Hf Hf O O Hf O O O O Hf Hf Hf O Hf O O O O O O O O O O In O In O O O Ta Ta In O O In In In", "tags": "1001111011100101110100101010010110101001110001111110100011100001001110101122122121122222211111211212222112122221212111122211111121222121212111221111111111111111111111", "positions_angstrom": [[7.663, 6.919, 13.691], [10.06, 7.42, 6.339], [2.42, 7.739, 7.478], [3.702, 8.062, 9.781], [2.61, 0.494, 14.81], [0.603, 3.428, 9.522], [6.126, 5.61, 10.148], [6.4, 3.985, 6.886], [5.647, 0.046, 10.706], [2.538, 1.661, 12.025], [8.203, 2.359, 11.394], [7.18, 6.887, 6.033], [9.618, 8.591, 7.391], [4.094, 1.862, 12.282], [2.889, 2.609, 8.402], [0.78, 9.416, 9.822], [0.446, 3.551, 11.133], [7.441, 4.839, 9.599], [6.654, 5.325, 5.943], [8.718, 5.789, 9.791], [2.307, 5.9, 5.682], [6.117, 7.909, 5.302], [4.951, 4.995, 11.126], [0.992, 3.598, 6.876], [4.1, 4.105, 10.065], [8.722, 7.001, 5.474], [10.03, 7.606, 11.057], [6.251, 1.048, 8.45], [8.091, 9.01, 7.756], [5.485, 4.134, 12.368], [3.432, 8.661, 8.328], [2.2, 0.885, 10.642], [2.049, 0.843, 13.367], [0.709, 1.144, 8.323], [7.597, 3.574, 10.582], [4.889, 4.062, 7.455], [9.403, 6.166, 11.201], [2.571, 5.163, 8.156], [4.986, 8.916, 5.928], [1.999, 8.041, 11.783], [1.615, 0.18, 9.296], [0.066, 9.804, 12.359], [0.806, 8.001, 5.435], [0.138, 6.085, 7.1], [6.625, 2.439, 6.305], [7.399, 1.988, 12.742], [8.1, 1.037, 10.464], [7.212, 8.998, 12.03], [9.769, 2.57, 11.695], [8.287, 6.235, 12.376], [3.506, 7.712, 11.332], [2.778, 10.134, 8.321], [0.612, 8.752, 11.294], [1.266, 2.675, 8.211], [3.678, 4.028, 8.522], [6.469, 0.862, 6.825], [3.973, 6.206, 11.626], [5.765, 9.704, 12.078], [7.019, 5.455, 17.577], [7.447, 4.266, 8.085], [7.717, 10.283, 6.769], [4.834, 8.659, 7.534], [3.55, 8.438, 5.241], [6.9, 0.262, 9.704], [1.484, 5.181, 6.93], [7.299, 7.582, 7.519], [1.77, 3.095, 11.938], [7.675, 9.426, 9.239], [3.865, 1.526, 15.116], [5.354, 0.035, 5.9], [4.462, 8.72, 12.197], [2.321, 7.546, 5.863], [10.501, 9.41, 17.728], [10.476, 3.689, 19.944], [3.832, 3.867, 23.58], [6.277, 7.361, 23.628], [9.224, 0.314, 14.824], [6.597, 5.609, 21.816], [7.714, 0.361, 22.096], [6.624, 1.79, 15.304], [3.876, 5.606, 21.62], [5.584, 9.356, 18.564], [5.25, 1.993, 18.256], [9.131, 9.109, 21.619], [7.714, 3.86, 22.102], [9.085, 7.362, 23.576], [3.831, 0.362, 23.571], [2.465, 7.358, 22.097], [6.272, 0.357, 23.621], [3.725, 3.174, 16.328], [7.818, 2.32, 17.796], [2.566, 2.169, 17.888], [9.606, 8.967, 19.594], [5.155, 7.046, 19.212], [9.078, 0.363, 23.572], [2.762, 7.276, 20.054], [1.346, 0.406, 18.136], [10.379, 5.609, 23.205], [8.002, 10.254, 16.929], [2.466, 3.86, 22.102], [5.13, 9.107, 23.199], [6.596, 2.111, 21.813], [1.351, 9.11, 21.818], [5.52, 2.441, 13.506], [3.583, 6.834, 15.448], [6.276, 3.856, 23.631], [6.043, 7.153, 13.71], [9.124, 2.114, 21.619], [5.128, 5.608, 23.207], [2.462, 0.361, 22.1], [3.875, 2.117, 21.621], [0.648, 5.401, 19.297], [7.717, 7.359, 22.101], [6.462, 3.764, 18.549], [1.346, 5.609, 21.81], [2.5, 4.063, 19.905], [1.432, 0.786, 15.915], [7.863, 7.951, 19.694], [9.363, 2.177, 19.505], [9.083, 3.867, 23.577], [3.878, 9.107, 21.615], [1.345, 2.11, 21.81], [2.727, 8.982, 17.803], [2.167, 3.96, 15.643], [5.103, 3.897, 15.015], [10.422, 4.871, 17.536], [3.723, 2.365, 19.531], [8.059, 0.403, 19.944], [10.378, 9.108, 23.206], [9.46, 8.93, 16.023], [1.027, 7.357, 23.627], [1.021, 0.361, 23.629], [5.127, 2.11, 23.206], [5.079, 3.929, 19.993], [1.026, 3.857, 23.628], [7.803, 3.614, 19.964], [3.834, 7.36, 23.57], [3.87, 5.563, 19.402], [10.376, 2.11, 23.204], [6.748, 7.565, 18.067], [0.211, 0.384, 19.802], [3.89, 8.867, 19.489], [6.601, 9.108, 21.808], [9.124, 5.611, 21.619], [3.015, 0.33, 19.781], [8.602, 7.496, 17.035], [3.066, 9.455, 15.069], [5.679, -0.039, 13.53], [10.307, 1.723, 17.662], [8.556, 8.185, 14.26], [10.511, 7.254, 19.663], [10.545, 5.064, 11.54], [8.867, 5.396, 16.426], [2.256, 6.159, 17.893], [4.95, 8.777, 14.62], [5.851, 7.844, 16.286], [0.645, 7.702, 15.734], [9.149, 3.221, 15.512], [8.268, 1.561, 15.938], [2.289, 7.519, 16.559], [0.605, 2.862, 16.169], [4.51, 4.556, 17.651], [7.693, 5.712, 14.828], [8.679, 10.036, 12.938], [6.711, 0.494, 18.414], [5.543, 5.86, 15.416]]}, "run_times": ["melt and quench of 2 cells with the learned potential PET-MAD, 64 runs (166 atoms): 2,047 to 6,101 s each on 4 vCPUs (AMD EPYC, Intel Xeon).", "r²SCAN relaxation, 128 runs (166 atoms): 127 to 1,337 s each on 16 vCPUs (AMD EPYC, Intel Xeon).", "HSE06 single point, 4 runs (166 atoms): 655 to 1,292 s each on 16 vCPUs (AMD EPYC, Intel Xeon)."]}